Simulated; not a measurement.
{"material": "amorphous SiO₂/largely crystalline HfO₂ with an oxide layer of 50% Sc and 50% Te", "family": "dipole layers between amorphous silica and largely crystalline hafnia", "design": {"dopant": "Sc", "codopant": "Te", "share": 50}, "added_cations_1e14_per_cm2": {"Sc": 3.63, "Te": 3.63}, "method": "Learned potentials made this structure. NEP89 quenched the two films, and PET-MAD relaxed them, and then, with every mass set to 25 u, melted the middle of the stack at 5000 K, held it at 3200 K for 4.5 ps, cooled it to 1400 K in 9 ps and then to 100 K, and relaxed it. r²SCAN at 500 eV (PAW, Γ point, dipole correction) then relaxed it for up to 12 steps, towards 0.12 eV/Å. Atoms tagged 0 stayed where the potentials put them, and those tagged 2 moved as one body. The undoped stacks' and crystalline oxides' values were calculated beforehand in the DFT code, with the same PAW files. A threshold shift is the vacuum step of a blank, which is the same stack with a layer of HfO₂, less this stack's.", "check_against_measurements": "This method missed its check: for six elements, differences between mean shifts were 0.32 V off, where 0.25 was allowed and predicting no change gives 0.44. That supports a large change's direction, and not its size. The other quantities are unchecked. Measured with Sc alone, in other stacks: −0.05 V for a whole film of its oxide, with fixed charge taken out (Adachi et al., ECS Transactions 11(4), 157, 2007). No measured shift was compared for Te.", "limits": "There is no silicon channel, gate metal or fixed charge, and the layer was put at the interface by hand. The potentials have no explicit long-range electrostatics. PET-MAD's energies favour large dipoles more than r²SCAN's do, so it probably exaggerates differences between layers. The slab's free faces can set its gap. The melt's height is fixed by an assumed volume for each oxide, which the added thickness mostly repeats.", "note": "This is one small glass. Its step scatters from glass to glass by 0.6 to 1.2 V, depending on the layer, so only the mean of many is a prediction. A state's shares are as the DFT code divides it among the atoms, and another division would give other shares.", "zero_of_the_shifts": "The blank only adds HfO₂ to HfO₂, which should shift nothing, yet its vacuum step lies 0.26 ± 0.05 V from that of the stack with no layer, for an unknown cause. So the zero of these shifts is unsure by about that much, and those from the blank were mostly more negative than the measured ones.", "threshold_shift_of_all_cells_V": {"mean": -0.511, "standard_error": 0.065, "cells": 126, "mean_from_the_stack_with_no_layer": -0.248}, "r2SCAN": {"vacuum_step_hafnia_less_silica_eV": -1.272, "slab_gap_eV": 3.806, "highest_filled_state_shares": {"O": 0.9, "Si": 0.0, "Hf": 0.03, "Te": 0.05, "Sc": 0.02}, "lowest_empty_state_shares": {"O": 0.41, "Si": 0.0, "Hf": 0.03, "Te": 0.48, "Sc": 0.07}, "threshold_shift_V": 0.524, "largest_force_left_eV_per_angstrom": 0.104, "dopants": {"Sc": {"effective_coordination_number": 4.7, "oxygen_bond_angstrom": 2.052, "share_of_its_oxygens_on_Si": 0.17, "share_of_its_oxygens_on_Hf": 0.5}, "Te": {"effective_coordination_number": 3.44, "oxygen_bond_angstrom": 1.926, "share_of_its_oxygens_on_Si": 0.07, "share_of_its_oxygens_on_Hf": 0.5}}, "Si_O_Si_bridges": 48, "oxygens_on_one_Si": 1, "O_O_bonds": 0}, "structure_from_the_learned_potentials": {"cell_angstrom": [10.5, 10.5, 29.0], "elements": "O Si Si O Si Si O O O O O O O O Si Si O Si O O Si O Si O O O O O O O O O Si Si Si Si O Si O O O O O O O O O Si Si Si O O Si O Si Si Si O O Si O Si O O O O O O O O Si O O O O Hf O Hf Hf O O Hf O O Hf O O O O O O O O O Hf O O O O Hf Hf O Hf Hf Hf O O Hf O Hf O O Hf Hf Hf O Hf O Hf Hf O Hf O O O O O O O O O O O O Hf O O Hf O O Hf Hf O O O O Te Sc O Sc O Sc O Te Sc Te O O O O O O O O Te O", "tags": "0011110101001001111010101000011110000011100111111000010001011110000010012121122121112112222211121212122112222122222112121111111221211112222112121111111111111111111111", "positions_angstrom": [[3.792, 8.636, 7.472], [7.759, 6.128, 5.739], [9.855, 0.971, 9.172], [5.347, 9.522, 12.038], [10.451, 8.724, 8.698], [1.7, 10.003, 10.707], [2.529, 9.743, 5.543], [4.03, 5.294, 9.657], [0.84, 8.974, 7.346], [9.669, 7.321, 8.825], [9.82, 1.981, 7.874], [0.315, 0.647, 5.854], [0.894, 8.762, 10.019], [5.934, 2.507, 5.448], [5.158, 8.145, 8.213], [5.82, 0.532, 11.613], [8.048, 3.448, 11.648], [3.175, 1.207, 8.89], [4.613, 1.603, 11.905], [5.305, 6.587, 7.831], [0.918, 1.366, 12.85], [7.894, 6.068, 7.35], [4.736, 5.378, 11.111], [7.062, 10.428, 5.402], [6.5, 3.069, 9.488], [6.581, 5.103, 5.29], [7.075, 1.338, 7.6], [5.059, 8.904, 5.165], [7.426, 7.683, 5.33], [4.991, 8.329, 9.787], [10.093, 7.958, 13.945], [6.15, 0.524, 10.029], [7.39, 4.142, 10.332], [0.003, 4.905, 5.878], [1.467, 10.311, 6.627], [2.9, 5.617, 5.672], [6.392, 8.9, 7.47], [5.436, 4.038, 5.756], [4.019, 4.133, 11.88], [4.558, 6.823, 11.852], [8.745, 1.492, 10.212], [0.161, 3.307, 5.724], [8.515, 2.015, 5.552], [6.34, 5.232, 10.919], [2.845, 8.671, 11.587], [0.74, 0.805, 10.014], [3.12, 2.557, 9.836], [8.487, 1.883, 11.76], [6.098, 1.614, 8.835], [7.073, 1.446, 5.982], [10.377, 5.223, 7.476], [4.625, 1.343, 8.18], [3.629, 8.592, 5.836], [8.587, 4.936, 9.544], [6.535, 8.962, 5.831], [9.963, 1.967, 6.254], [4.356, 5.309, 8.095], [2.052, 2.363, 12.211], [9.2, 5.596, 5.156], [3.447, 2.661, 11.437], [3.095, 10.494, 9.983], [4.425, 8.38, 11.303], [9.411, 9.968, 8.709], [1.372, 5.433, 5.204], [4.016, 4.548, 5.085], [2.956, 5.472, 7.297], [5.168, 4.098, 7.371], [2.117, 0.875, 7.701], [9.861, 1.734, 12.591], [3.246, 7.139, 5.264], [9.157, 5.873, 8.329], [7.219, 1.011, 12.332], [4.29, 7.484, 23.915], [3.427, 9.791, 17.958], [0.793, 10.298, 23.87], [6.127, 0.028, 19.781], [4.335, 9.168, 20.303], [0.792, 3.678, 22.38], [4.293, 8.93, 22.393], [1.898, 2.202, 16.758], [6.044, 5.093, 21.899], [2.404, 5.447, 19.853], [9.543, 6.654, 18.269], [4.071, 7.244, 16.595], [4.291, 3.678, 22.383], [7.737, 1.25, 20.134], [3.669, 0.32, 15.166], [6.044, 10.343, 21.909], [0.791, 5.044, 23.856], [7.79, 10.298, 23.87], [7.794, 5.045, 23.856], [2.542, 5.092, 21.9], [5.674, 9.088, 15.585], [9.431, 9.201, 18.184], [2.78, 0.1, 19.78], [7.789, 2.24, 23.911], [7.831, 7.775, 16.331], [7.789, 7.485, 23.914], [2.824, 4.704, 17.964], [6.041, 6.34, 23.486], [4.367, 7.865, 18.605], [4.29, 2.238, 23.914], [0.792, 8.932, 22.396], [7.716, 2.572, 18.572], [4.973, 0.046, 16.82], [2.543, 2.564, 22.098], [9.542, 7.817, 22.104], [7.792, 8.931, 22.394], [9.541, 10.344, 21.914], [6.033, 5.15, 19.748], [6.041, 7.817, 22.103], [2.541, 10.344, 21.911], [9.541, 6.339, 23.486], [9.54, 1.097, 23.495], [2.541, 6.34, 23.486], [0.835, 9.57, 20.017], [9.525, 5.24, 19.795], [0.792, 2.24, 23.91], [9.39, 0.051, 19.713], [6.041, 1.093, 23.492], [0.649, 6.461, 12.059], [0.522, 7.947, 18.685], [9.722, 0.01, 15.619], [4.522, 1.236, 19.632], [0.79, 4.132, 20.222], [7.662, 6.362, 19.929], [6.01, 3.715, 18.369], [9.541, 2.565, 22.1], [4.296, 10.296, 23.867], [9.112, 3.024, 15.755], [4.293, 5.044, 23.856], [4.397, 6.41, 19.955], [9.086, 4.123, 18.09], [2.095, 1.799, 19.256], [2.168, 6.373, 16.396], [9.542, 5.092, 21.898], [6.04, 2.565, 22.099], [7.79, 3.679, 22.381], [2.542, 7.818, 22.103], [4.095, 3.927, 20.231], [3.599, 2.868, 18.49], [2.542, 1.095, 23.493], [7.833, 9.188, 20.208], [0.792, 7.484, 23.914], [7.825, 3.858, 20.265], [2.387, 6.774, 14.496], [5.978, 7.252, 15.896], [10.403, 1.62, 16.366], [1.246, 10.338, 12.298], [1.644, 7.842, 13.121], [4.434, 2.091, 16.773], [9.603, 8.704, 15.892], [5.974, 9.128, 18.278], [9.435, 6.528, 12.809], [7.796, 7.812, 18.534], [9.274, 4.835, 16.196], [0.658, 6.624, 20.198], [6.087, 6.656, 17.853], [1.186, 1.491, 14.444], [9.54, 1.447, 18.297], [0.861, 7.882, 16.633], [2.406, 7.177, 18.513], [9.422, 5.116, 13.994], [0.648, 5.0, 16.272], [3.021, 2.088, 15.248], [6.551, 0.99, 17.856]]}, "structure_after_r2SCAN": {"cell_angstrom": [10.5, 10.5, 29.0], "elements": "O Si Si O Si Si O O O O O O O O Si Si O Si O O Si O Si O O O O O O O O O Si Si Si Si O Si O O O O O O O O O Si Si Si O O Si O Si Si Si O O Si O Si O O O O O O O O Si O O O O Hf O Hf Hf O O Hf O O Hf O O O O O O O O O Hf O O O O Hf Hf O Hf Hf Hf O O Hf O Hf O O Hf Hf Hf O Hf O Hf Hf O Hf O O O O O O O O O O O O Hf O O Hf O O Hf Hf O O O O Te Sc O Sc O Sc O Te Sc Te O O O O O O O O Te O", "tags": "0011110101001001111010101000011110000011100111111000010001011110000010012121122121112112222211121212122112222122222112121111111221211112222112121111111111111111111111", "positions_angstrom": [[3.792, 8.636, 7.472], [7.759, 6.128, 5.739], [9.847, 0.968, 9.167], [5.348, 9.516, 12.035], [10.448, 8.723, 8.692], [1.709, 10.014, 10.684], [2.529, 9.743, 5.543], [4.03, 5.302, 9.656], [0.84, 8.974, 7.346], [9.659, 7.326, 8.824], [9.82, 1.981, 7.874], [0.315, 0.647, 5.854], [0.899, 8.776, 10.002], [5.934, 2.507, 5.448], [5.158, 8.145, 8.213], [5.822, 0.522, 11.598], [8.011, 3.433, 11.646], [3.175, 1.226, 8.88], [4.627, 1.607, 11.872], [5.305, 6.587, 7.831], [0.913, 1.399, 12.818], [7.894, 6.068, 7.35], [4.739, 5.39, 11.105], [7.062, 10.428, 5.402], [6.48, 3.071, 9.491], [6.581, 5.103, 5.29], [7.075, 1.338, 7.6], [5.059, 8.904, 5.165], [7.426, 7.683, 5.33], [4.988, 8.335, 9.784], [9.982, 8.329, 13.893], [6.159, 0.511, 10.015], [7.383, 4.145, 10.33], [0.003, 4.905, 5.878], [1.467, 10.311, 6.627], [2.9, 5.617, 5.672], [6.392, 8.9, 7.47], [5.436, 4.038, 5.756], [4.036, 4.134, 11.871], [4.559, 6.832, 11.848], [8.727, 1.495, 10.189], [0.161, 3.307, 5.724], [8.515, 2.015, 5.552], [6.344, 5.25, 10.907], [2.838, 8.704, 11.551], [0.731, 0.806, 10.01], [3.124, 2.583, 9.81], [8.469, 1.88, 11.737], [6.098, 1.615, 8.835], [7.073, 1.446, 5.982], [10.377, 5.223, 7.476], [4.625, 1.343, 8.18], [3.629, 8.592, 5.836], [8.585, 4.928, 9.538], [6.535, 8.962, 5.831], [9.963, 1.967, 6.254], [4.356, 5.309, 8.095], [2.066, 2.364, 12.168], [9.2, 5.596, 5.156], [3.467, 2.669, 11.408], [3.099, 10.525, 9.977], [4.416, 8.381, 11.297], [9.404, 9.966, 8.706], [1.372, 5.433, 5.204], [4.016, 4.548, 5.085], [2.956, 5.472, 7.297], [5.168, 4.098, 7.371], [2.117, 0.875, 7.701], [9.859, 1.74, 12.539], [3.246, 7.139, 5.264], [9.157, 5.873, 8.329], [7.229, 0.972, 12.32], [4.197, 7.957, 23.844], [3.344, 10.226, 17.895], [0.699, 10.771, 23.799], [6.042, 0.45, 19.711], [4.251, 9.623, 20.231], [0.699, 4.151, 22.309], [4.199, 9.403, 22.322], [1.794, 2.581, 16.626], [5.951, 5.566, 21.828], [2.307, 5.87, 19.783], [9.46, 7.075, 18.203], [3.988, 7.684, 16.552], [4.198, 4.15, 22.311], [7.649, 1.685, 20.074], [3.612, 0.647, 15.101], [5.951, 10.816, 21.838], [0.698, 5.516, 23.784], [7.696, 10.77, 23.798], [7.701, 5.517, 23.784], [2.449, 5.565, 21.828], [5.626, 9.46, 15.508], [9.33, 9.616, 18.111], [2.704, 0.577, 19.7], [7.696, 2.713, 23.84], [7.728, 8.129, 16.305], [7.696, 7.957, 23.843], [2.763, 5.129, 17.874], [5.948, 6.812, 23.414], [4.261, 8.293, 18.564], [4.197, 2.711, 23.842], [0.699, 9.404, 22.324], [7.616, 2.986, 18.519], [4.908, 0.43, 16.731], [2.449, 3.036, 22.027], [9.449, 8.29, 22.032], [7.698, 9.404, 22.323], [9.447, 10.816, 21.842], [5.933, 5.604, 19.675], [5.948, 8.29, 22.031], [2.448, 10.817, 21.84], [9.448, 6.811, 23.414], [9.447, 1.569, 23.423], [2.448, 6.812, 23.414], [0.754, 10.032, 19.924], [9.428, 5.669, 19.716], [0.698, 2.713, 23.839], [9.297, 0.477, 19.633], [5.948, 1.565, 23.421], [0.477, 6.711, 12.084], [0.433, 8.378, 18.619], [9.521, 0.402, 15.568], [4.467, 1.682, 19.575], [0.692, 4.566, 20.142], [7.576, 6.796, 19.881], [5.866, 4.104, 18.329], [9.448, 3.038, 22.029], [4.202, 10.769, 23.796], [9.09, 3.43, 15.621], [4.2, 5.516, 23.784], [4.296, 6.858, 19.926], [8.963, 4.537, 17.996], [2.071, 2.277, 19.146], [2.084, 6.76, 16.362], [9.449, 5.565, 21.827], [5.947, 3.037, 22.028], [7.697, 4.152, 22.31], [2.449, 8.291, 22.032], [4.005, 4.385, 20.162], [3.62, 3.32, 18.406], [2.448, 1.567, 23.422], [7.738, 9.627, 20.133], [0.698, 7.957, 23.843], [7.726, 4.302, 20.186], [2.35, 7.066, 14.462], [5.881, 7.63, 15.862], [10.308, 1.981, 16.281], [1.25, 10.356, 12.288], [1.532, 8.086, 13.102], [4.343, 2.478, 16.648], [9.488, 9.09, 15.84], [5.878, 9.539, 18.199], [9.25, 6.978, 12.723], [7.7, 8.226, 18.478], [9.165, 5.223, 16.105], [0.567, 7.064, 20.135], [5.973, 7.041, 17.84], [1.148, 1.599, 14.404], [9.437, 1.866, 18.215], [0.78, 8.299, 16.571], [2.314, 7.587, 18.457], [9.044, 5.602, 13.916], [0.52, 5.439, 16.173], [2.925, 2.395, 15.148], [6.469, 1.407, 17.789]]}, "run_times": ["melt and quench of 2 cells with the learned potential PET-MAD, 64 runs (166 atoms): 2,055 to 4,814 s each on 4 vCPUs (AMD EPYC, Intel Xeon).", "r²SCAN relaxation, 128 runs (166 atoms): 116 to 928 s each on 16 vCPUs (AMD EPYC, Intel Xeon).", "HSE06 single point, 4 runs (166 atoms): 445 to 542 s each on 16 vCPUs (AMD EPYC)."]}